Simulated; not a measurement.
{"formula": "LiAgF2", "space_group": "C2/m", "property": "refractive index and optical absorption", "method": {"name": "r²SCAN by independent particles, moved to HSE06's gap, without excitons, local fields, phonons or spin–orbit coupling", "program": "dft", "known_error": "In our tests on 54 crystals with direct gaps over 1.2 eV, it missed the refractive index measured below the gap by 3% on average, while Abbe numbers were about a quarter too high, and absorption near the edge was often only half the measured."}, "notes": ["The onsets share the error of HSE06's gap. In our tests on 80 compounds of Cu or Ag, HSE06 missed the measured gap by 0.35 eV on average, and was usually too narrow.", "The remaining notes are on the crystal's structure and ground state.", "r²SCAN puts Cu's and Ag's filled d levels too high, so such a compound's gap is typically 1 to 2 eV too narrow, and can close."], "values": {"refractive_index_at_long_wavelengths": 1.79, "electronic_permittivity": 3.21, "refractive_index_at_589_nm": 1.83, "refractive_index_at_589_nm_by_polarisation": {"at 6° from c": 1.76, "nearly perpendicular to the bc plane": 1.84, "along b": 1.89}, "birefringence_at_long_wavelengths": 0.107, "birefringence_at_589_nm": 0.123, "abbe_number": 29, "onset_of_direct_absorption_at_1_per_μm_eV": 5.16, "onset_above_band_gap_eV": 1.81, "onset_of_direct_absorption_at_10_per_μm_eV": 5.47, "direct_absorption_at_589_nm_per_μm": 0, "efficiency_of_an_ideal_solar_cell_0.5_μm_thick_by_direct_absorption_percent": 0.0}, "structure": {"cell": {"a": 5.1, "b": 2.966, "c": 5.986, "beta": 88.4}, "sites": [["Li", "2a", 0, 0, 0], ["Ag", "2d", 0, 0.5, 0.5], ["F", "4i", 0.3283, 0, 0.1804]], "relaxed_in": "r²SCAN", "starting_structure": "a calculated one from the Alexandria database"}, "ground_state": {"method": "r²SCAN", "program": "dft", "energy_above_hull_meV_per_atom": 22, "magnetic_order": "none"}, "notes_on_the_results": {"notes": ["Every transition is moved up by 1.42 eV, which makes the least direct gap 5.05 eV, as in HSE06. The band gap in HSE06 is 3.36 eV, and without phonons nothing is absorbed between the two.", "The transition across r²SCAN's least direct gap, at Γ, is forbidden or nearly so: its Kane energy 2|p|²/m is under 0.01 eV. The first transition at that point whose mean Kane energy is 1 eV or more lies 0.77 eV higher.", "Some polarisation reaches 1 per μm at 5.14 eV, and at 5.47 eV all of them do, a spread of 0.33 eV. The first polarisation lies at 38° from c and the last at 34° from a, 88° apart.", "Up to 12 eV, the mean ε₂, smoothed by 0.1 eV, has a peak of 4.4 at 5.9 eV."]}, "run_times": {"this_property": ["HSE06 single point with band energies (4 atoms, 192 k-points, bands at 2 k-points): 4 s on 16 vCPUs (AMD EPYC).", "r²SCAN single point with independent-particle optics (4 atoms, 360 k-points, 180-point k-mesh for the optics, 30 bands, k·p interpolation between the k-points): 12 s on 4 vCPUs (AMD EPYC).", "r²SCAN single point with independent-particle optics (4 atoms, 360 k-points, 1 k-point for the optics, 8 empty bands): 3 s on 4 vCPUs (AMD EPYC).", "Together these used 2.1 vCPU-minutes."]}}